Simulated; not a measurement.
{"formula": "WPd2Cu", "space_group": "P4/mmm", "property": "relaxed structure and formation energy", "method": {"name": "r²SCAN", "program": "dft", "known_error": "On alloys and other crystals with few anions or none in our tests, it missed measured formation enthalpies by 0.05 eV per atom and volumes by 1.5% on average. Its competing phases and elements may have used any of our builds. Put on one zero, their energies agreed within 0.13 meV per atom in nine of ten, but about one magnetic run in fifty ended in another state."}, "notes": ["A learned potential took the relaxation's first steps, and DFT finished it. No distortion of lower symmetry was looked for, except any that an order of spins or orbitals brings, so the crystal may be unstable against one.", "The values with spin–orbit coupling rest on a further run, with no atom moved. All the others leave it out.", "The hull is built from a list of measured and predicted phases of these elements, in the same method. Most of those were relaxed by a learned potential and then loosely by DFT, which in a few left the potential's cell as it was.", "In our tests the cohesive energies of 22 transition metals missed by 0.4 eV per atom on average, and a compound carries its elements' errors in proportion.", "The states at the Fermi level are averaged over about 0.1 eV.", "The formation energy is relative to bcc W, fcc Pd (ferromagnetic in r²SCAN, unlike the real metal; the moments lower that metal by about 10 meV per Pd atom) and fcc Cu.", "Our list of phases has no other structure of this formula, so none was compared."], "structure": {"cell": {"a": 2.751, "c": 7.476}, "sites": [["W", "1a", 0, 0, 0], ["Pd", "2h", 0.5, 0.5, 0.2601], ["Cu", "1b", 0, 0, 0.5]], "relaxed_in": "r²SCAN", "before_relaxation": {"source": "a calculated one from the Alexandria database", "space_group": "P4/mmm", "cell": {"a": 2.777, "c": 7.592}, "sites": [["W", "1a", 0, 0, 0], ["Pd", "2h", 0.5, 0.5, 0.258], ["Cu", "1b", 0, 0, 0.5]]}}, "values": {"formation_energy_eV_per_atom": -0.032, "energy_above_hull_meV_per_atom": 60, "cohesive_energy_eV_per_atom": 5.05, "band_gap_eV": 0.0, "states_at_fermi_level_per_eV_per_atom": 0.46, "unenhanced_sommerfeld_coefficient_mJ_per_K2_per_mol_of_atoms": 1.09, "density_g_per_cm3": 13.5, "volume_Å3_per_atom": 14.15, "magnetic_order": "none", "formation_energy_with_spin_orbit_eV_per_atom": -0.023, "band_gap_with_spin_orbit_eV": 0.0, "states_at_fermi_level_with_spin_orbit_per_eV_per_atom": 0.47, "dimensions_of_bonding": 3, "is_polar": false, "nearest_neighbours_Å": {"Pd–Cu": 2.65, "W–Pd": 2.75}, "neighbours": {"W": "8 Pd at 2.75 Å and 4 W at 2.75 Å [cuboctahedron]", "Pd": "4 Cu at 2.65 Å, 4 W at 2.75 Å and 4 Pd at 2.75 Å [cuboctahedron]", "Cu": "8 Pd at 2.65 Å and 4 Cu at 2.75 Å [cuboctahedron]"}, "shortest_distances_of_other_pairs_Å": {"W–Cu": 3.74}, "lowest_mixture_of_other_formulas": [{"formula": "PdCu", "space_group": "Pm-3m", "share_of_atoms": 0.5, "formation_energy_eV_per_atom": -0.124, "structure_is_from": "the Materials Project"}, {"formula": "WPd8", "space_group": "I4/mmm", "share_of_atoms": 0.281, "formation_energy_eV_per_atom": -0.107, "structure_is_from": "Alexandria"}, {"formula": "W", "share_of_atoms": 0.219}], "energy_above_that_mixture_meV_per_atom": 60}, "notes_on_the_results": {"notes": ["No lower state came from starting with parallel or opposed spins."]}, "run_times": {"relaxation_and_ground_state": ["The learned potential PET-MAD, first guess at the structure, which DFT may not use (4 atoms): 14 s on 4 vCPUs (AMD EPYC).", "r²SCAN single point, 11 runs: from 4 s (4 atoms, 648 k-points, light settings) to 19 s (8 atoms, 400 k-points, spin-polarised, light settings) on 4 vCPUs (AMD EPYC), summing to 1.7 min.", "r²SCAN relaxation (4 atoms, 726 k-points, 7 steps): 12 s on 4 vCPUs (AMD EPYC).", "r²SCAN relaxation (4 atoms, 3,468 k-points, 7 steps): 15 s on 16 vCPUs (AMD EPYC).", "r²SCAN single point with band energies (4 atoms, 768 k-points, bands at 333 k-points): 8 s on 4 vCPUs (AMD EPYC).", "r²SCAN single point with density of states (4 atoms, 3,200 k-points): 15 s on 4 vCPUs (AMD EPYC).", "r²SCAN+SOC single point with density of states (4 atoms, 3,200 k-points): 21 s on 16 vCPUs (AMD EPYC).", "Together these used 20 vCPU-minutes."]}}